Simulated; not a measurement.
{"formula": "NaOsO3", "space_group": "Pnma", "property": "altermagnetism and spin splitting", "method": {"name": "r²SCAN", "program": "dft", "known_error": "Its classing of a given order agreed with a second analysis for all 137 antiferromagnets in our tests, and r²SCAN overstated the largest splitting by 40% in the one metal that we set against photoemission (Yang et al., arXiv:2405.12575)."}, "notes": ["In the calculated order, spins are opposed in all of the Os–Os pairs at 3.78 Å and in none at 5.31 Å. The real crystal's pattern can be another.", "A mean splitting is over a k-mesh with points where symmetry allows no splitting, which in our tests made it typically 5% too low, and can hide most of a small one.", "The remaining notes are on the crystal's structure and ground state.", "A real form can lie above another if it is made at high pressure or temperature. DFT can also misrank two forms, as r²SCAN puts rutile above anatase, and hcp Co above bcc.", "With spin–orbit coupling a gap in r²SCAN is usually too narrow, so it needn't be nearer the real one than the gap without.", "The magnetic orders were compared without spin–orbit coupling, which is strong on Os, and can change which is lowest.", "r²SCAN can choose the wrong magnetic order, or give one to a crystal that really has none."], "caution": "The crystal's structure or ground state is in some doubt; see the notes after the results.", "structure": {"cell": {"a": 5.376, "b": 7.562, "c": 5.314}, "sites": [["Na", "4c", 0.0387, 0.25, 0.491], ["Os", "4a", 0, 0, 0], ["O", "4c", 0.4869, 0.25, 0.5813], ["O", "8d", 0.2087, 0.5413, 0.7071]], "relaxed_in": "r²SCAN", "starting_structure": "a calculated one from the Materials Project"}, "values": {"is_altermagnet": true, "largest_spin_moment_within_a_sphere_μB": 1.04, "wave_type": "d", "mean_splitting_in_the_top_1_eV_of_filled_states_eV": 0.03, "mean_splitting_in_the_bottom_1_eV_of_empty_states_eV": 0.016, "largest_splitting_in_those_filled_states_eV": 0.182, "is_clearly_below_other_sorts_of_order": true, "best_other_order_less_best_altermagnet_meV_per_magnetic_atom": 52}, "measured": ["Measured: ordered moment 1 μB (perovskite, for Os).", "Measured: ordered moment 1 μB (for Os, by neutrons and x-rays)."], "ground_state": {"method": "r²SCAN", "program": "dft", "energy_above_hull_meV_per_atom": 7, "magnetic_order": "antiferromagnetic"}, "notes_on_the_results": {"notes": ["It is an altermagnet, of d-wave type. No translation or inversion takes one spin's atoms to the other's, but a twofold screw rotation does. So the two spins' bands are split, with a sign that changes across two surfaces through Γ. Of the orders that were searched, the best that isn't an altermagnet lies 52 meV per Os higher. That compares the best order of each sort on the structure and k-points of the search's rougher runs, and so leaves out what each gains by relaxing. An order that alternates from cell to cell is no altermagnet. For each of the 7 distinct ways to double the cell, the one that is most like this order was also run, with no atom moved from this order's own relaxed structure. The lowest of those, which alternates across the (010) planes, lies 54 meV per Os higher. The energy that is given for the best other order counts the lowest of the doubled cells too.", "The splittings leave out spin–orbit coupling, and are between each band and the same band of the other spin at its k-point. The largest splitting found in the top 1 eV of the filled states is 0.18 eV, between −0.55 and −0.37 eV from the valence top, at a point near k = (0, 0.2, 0.43). Bands are paired in order of energy, which understates a splitting where they cross. Here k is in the reciprocal axes of the conventional cell. Spin–orbit coupling can quench or turn the moments of Os, so the real order is unsure.", "The remaining notes are on the crystal's structure and ground state.", "The crystal lies 7 meV per atom above another structure of this formula, one from our own calculations in space group P2_1/m.", "Without a U, the gap in r²SCAN of a compound with moments on an open d shell can be several times too narrow."]}, "run_times": {"this_property": ["r²SCAN single point, 8 runs (spin-polarised): from 13 s (20 atoms, 128 k-points) to 47 s (40 atoms, 4×4×4 k-mesh) on 16 vCPUs (AMD EPYC), summing to 3.8 min."]}}